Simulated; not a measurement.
{"step": "SiF3CH3* → SiF2CH3* + F*", "face": "tetragonal MoSi₂(110)", "about": "Part of a network of reactions for the thermal atomic layer deposition of MoSi2 on itself. The slab was cut from the crystal at rev-vdW-DF2's lattice (a = 3.215, c = 7.867 Å), and is 6.8 Å thick, with its lowest 50% of atoms held and Mo and Si outermost. In rev-vdW-DF2 its surface energy is 8% above that of the lowest face that was tried, (112), at chemical potentials midway between those of the film's equilibria with its two neighbouring solids. In rev-vdW-DF2's tests of this slab with Cl, CO and an adatom, a finer k-mesh than the energies' moved an energy of adsorption by up to 0.005 eV (0.2%), a wider cell (where the site was the same) by 0.007 eV (0.3%), and more held layers by 0.04 eV (2.1%), where the percentages are of those energies' mean size. The film is taken to be this form of the crystal, though it may grow in another, or be amorphous.", "method": "Plane-wave PAW DFT in our DFT code. rev-vdW-DF2 made the structures and vibrations, from starts that learned potentials proposed, and r²SCAN+rVV10, optB88-vdW and RPBE are single points on those structures. optB88-vdW is close kin to rev-vdW-DF2, so their agreement shows little, and RPBE has no dispersion, so it binds large fragments too weakly. A star marks what is adsorbed. Each fragment is alone in its cell on a clean face, where a film that grows is crowded and rough. Energies are electronic, with no zero-point energy unless they say so. The slab is Mo28Si56, with its lowest 42 atoms held, in a cell of 1.25 nm² by 25 Å, with a dipole correction. Its k-mesh is 2×2 shifted for structures and 3×3 for energies, which are extrapolated from a Gaussian smearing of 0.2 eV. Each energy had a search for lower electronic states. rev-vdW-DF2's also tested for a magnet, and the other methods have spin only where it found one. Wavenumbers are with the slab held still, so by the reduced mass the stretch of a bond to one of its atoms is too low, by up to about half where that atom is much the lighter. Reactants and products are each at their lowest found, and apart, from runs that aren't among those timed here. For a metal complex that any cycle doses, a whole silane, H2, O2, O3 and N2O, that is only among the forms in which it lands from the gas. Free molecules and solids were relaxed in rev-vdW-DF2 too, in cells and meshes of their own, and each method has one cutoff for them and the slab. Atoms count as bonded within 1.22 times the sum of their covalent radii plus 0.1 Å, and hollows of different stacking aren't told apart.", "search": "The learned potential PET-MAD began 18 scans and 40 guesses with the bonds half made, and refined the lowest, which it also tried at 24 other places. Another learned potential climbed from 32 copies of the lowest tops. DFT tried 2 of the lowest paths, and a lower one may exist. Moves between sites and conformers are taken to be faster than the step. One calculator jumped between all these structures, which is the likely cause of any warning on its trajectory's energy.", "known_errors": ["Against 15 barriers of small molecules on Ru, Rh, Ir and NiAl, derived from measurements (three are those of functionals that match molecular beams, one of them RPBE), the mean absolute error was 0.41 eV (46% of the mean size) in rev-vdW-DF2, 0.50 (55%) in r²SCAN+rVV10, 0.35 (39%) in optB88-vdW and 0.16 (18%) in RPBE. On average rev-vdW-DF2 put the 7 from the gas 0.56 eV (77%) too low, the 5 splittings on the surface 0.29 eV (31%) too low and the 3 recombinations 0.28 eV (22%) too high. In rev-vdW-DF2, 29 differences between them of over 0.2 eV (0.87 on average) were 58% off, and 86% had the right sign. So rev-vdW-DF2 missed our pass mark (0.2 eV and 25%, with differences under 50% off and 85% right in sign). RPBE met it. Trends between faces are barely tested. No measured case had a halogen, a precursor or a large ligand, or was on Mo or a silicide.", "A random 162 steps were searched again on PET-MAD alone, about three times as hard and from another seed. In rev-vdW-DF2 its top was over 0.1 eV lower (about 14% of a typical barrier) in 24, and that much higher in 11. Only 10 of the lower ones were converged saddles that lead to the products, and those were at most 0.5 eV lower.", "As a test of the program alone, VASP made r²SCAN+rVV10 single points on the same structures for 1099 steps of smaller fragments without spin. Its barriers differed from our DFT code's by a mean 0.004 eV (0.6% of their mean size), and by at most 0.03."], "outcome": "The top is a saddle that was converged on DFT's forces, with a negative curvature along its mode. DFT relaxations from its two sides gave the structures before and after it. Those could stop at 0.05 eV/Å, so either may be a shelf and no true minimum. It's the highest point of a path of several stages, not all of which DFT followed. The reactants are still whole on both sides of this saddle, so it only changes how they're bound. A further search went on from there towards the products, and its top lies 0.00 eV lower in rev-vdW-DF2.", "top_above_the_reactants_eV": {"rev-vdW-DF2": 0.65, "r²SCAN+rVV10": 0.7, "optB88-vdW": 0.67, "RPBE": 0.95, "range": "0.30 eV, 40% of their mean size (0.05 eV without RPBE)"}, "top_above_the_free_molecule_eV": {"rev-vdW-DF2": 0.25, "r²SCAN+rVV10": 0.2, "optB88-vdW": 0.19, "RPBE": 1.11, "range": "0.92 eV, 210% of their mean size (0.06 eV without RPBE)", "signs": "agree"}, "reaction_energy_eV": {"rev-vdW-DF2": -0.06, "r²SCAN+rVV10": 0.11, "optB88-vdW": -0.05, "RPBE": 0.07, "range": "0.17 eV, of values near zero (0.17 eV without RPBE)", "signs": "differ"}, "rates": {"about": "By transition-state theory, at kT/h over the highest in free energy of the top and the two sides, with no tunnelling, diffusion or count of equivalent paths. Where two fragments meet, a constant is per site, and is to be multiplied by both coverages. The adsorbate's atoms vibrate harmonically on a rigid slab, with imaginary modes and those under 50 cm⁻¹ raised to that, which understates the entropy of what is loosely bound.", "°C": [200, 300, 400], "forward": {"rev-vdW-DF2_zero_point_change_to_the_top_eV": -0.04, "rev-vdW-DF2_prefactor_over_the_top_at_300_°C_per_s": "1.6e+12", "log10_rate_constant_per_s": {"rev-vdW-DF2": [5.6, 6.8, 7.6], "r²SCAN+rVV10": [5.2, 6.4, 7.3], "optB88-vdW": [5.4, 6.6, 7.5], "RPBE": [2.4, 4.2, 5.4], "range": [3.2, 2.6, 2.2], "range_without_RPBE": [0.4, 0.4, 0.3]}}, "backward": {"rev-vdW-DF2_zero_point_change_to_the_top_eV": 0.01, "rev-vdW-DF2_prefactor_over_the_top_at_300_°C_per_s": "3.6e+12", "log10_rate_constant_per_s": {"rev-vdW-DF2": [4.8, 6.2, 7.1], "r²SCAN+rVV10": [6.2, 7.3, 8.1], "optB88-vdW": [4.7, 6.1, 7.0], "RPBE": [3.0, 4.7, 5.9], "range": [3.2, 2.6, 2.2], "range_without_RPBE": [1.5, 1.2, 1.1]}}, "from_the_gas": {"about": "Of an ideal gas that is trapped at every collision, and then either leaves or takes this step, on 15 sites a nm².", "collisions_per_site_and_s_at_10_Pa": [8100.0, 7300.0, 6800.0], "log10_chance_per_collision": {"rev-vdW-DF2": [-6.4, -5.8, -5.3], "r²SCAN+rVV10": [-5.8, -5.3, -4.9], "optB88-vdW": [-5.7, -5.2, -4.8], "RPBE": [-15.5, -13.3, -11.7], "range": [9.8, 8.1, 6.9], "range_without_RPBE": [0.7, 0.6, 0.5]}}}, "in_rev-vdW-DF2": {"apart": {"SiF3CH3*": "F to 1 Mo", "SiF2CH3*": "Si to 1 Mo", "F*": "F to 1 Mo"}, "along_the_path": {"before": {"eV_against_the_top_on_the_structures_mesh": -0.66, "parting_Si5–F7_Å": 1.62, "bonded": "F to 1 Mo"}, "top": {"eV_against_the_top_on_the_structures_mesh": 0.0, "parting_Si5–F7_Å": 1.7, "bonded": "Si to 1 Si; F to 1 Mo (×2)"}, "after": {"eV_against_the_top_on_the_structures_mesh": -0.24, "parting_Si5–F7_Å": 1.83, "bonded": "Si to 1 Si; F to 1 Mo (×2)"}}, "at_the_top": {"bonds_to_the_slab_Å": {"Si5–Si(s)": [2.93], "F6–Mo(s)": [2.43], "F7–Mo(s)": [2.42]}, "own_bonds_Å": {"C1–H2": 1.1, "C1–H3": 1.1, "C1–H4": 1.1, "C1–Si5": 1.86, "Si5–F6": 1.7, "Si5–F7": 1.7, "Si5–F8": 1.61}, "bader_charge_e": -0.33, "bader_charges_e": {"C1": -0.74, "H2": 0.03, "H3": 0.04, "H4": 0.03, "Si5": 2.9, "F6": -0.87, "F7": -0.88, "F8": -0.84}, "work_function_eV": {"clean": 4.45, "with_it": 4.58}, "d_band_centre_of_the_bonded_atoms_when_clean_eV": -0.11, "largest_move_of_a_slab_atom_Å": 0.13, "wavenumbers_cm-1": "99i 32 40 45 69 92 140 204 245 271 333 389 512 671 693 764 813 844 1240 1395 1398 2939 3016 3033", "structure_Å": "C1 0.00 0.00 3.35; H2 -0.70 -0.80 3.06; H3 0.06 0.04 4.45; H4 -0.39 0.96 2.99; Si5 1.70 -0.33 2.68; F6 2.32 1.20 2.28; F7 1.70 -1.98 2.27; F8 2.76 -0.54 3.88; Si(s) 0.67 -0.13 -0.05; Mo(s) 2.40 1.83 -0.06; Mo(s) 1.54 -2.60 -0.06"}}, "notes": ["SiF3CH3* is taken as it lands from the gas, with no full bond from its Si to the slab. A form with one may be much lower, and may be the one in which it lands on another face.", "In RPBE the reactant lies above the free molecule at this structure, so that method's rates here mean little."], "run_times": ["a search for a fragment's poses with the learned potential PET-MAD (92 atoms): 1,230 s on 16 vCPUs (Intel Xeon).", "a search for a step's saddles with the learned potential PET-MAD, 2 runs (92 atoms): 2,368 to 3,223 s each on 16 vCPUs (AMD EPYC).", "rev-vdW-DF2 search for a saddle and its ends in our DFT code, with the learned potential PET-MAD choosing the steps, 3 runs (92 atoms): 1,013 to 1,840 s each on 16 vCPUs (Intel Xeon).", "rev-vdW-DF2 relaxation of a slab in our DFT code (84 atoms): 23 s on 16 vCPUs (AMD EPYC).", "rev-vdW-DF2 single point on a slab in our DFT code, with a search for lower electronic states, 3 runs (84 to 92 atoms): 23 to 380 s each on 16 vCPUs (AMD EPYC, Intel Xeon).", "r²SCAN+rVV10 single point on a slab in our DFT code, with a search for lower electronic states, 2 runs (84 to 92 atoms): 89 to 155 s each on 16 vCPUs (AMD EPYC, Intel Xeon).", "optB88-vdW single point on a slab in our DFT code, with a search for lower electronic states, 2 runs (84 to 92 atoms): 34 to 72 s each on 16 vCPUs (AMD EPYC).", "RPBE single point on a slab in our DFT code, with a search for lower electronic states, 2 runs (84 to 92 atoms): 37 to 52 s each on 16 vCPUs (AMD EPYC).", "searches for saddles and their ends with a learned potential, and not DFT (92 atoms): 17 s on one shared H100.", "rev-vdW-DF2 force constants of an adsorbate by finite differences in our DFT code, 2 runs (92 atoms): 310 to 1,059 s each on 16 vCPUs (AMD EPYC, Intel Xeon)."]}